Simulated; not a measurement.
{"property": "capture of carriers at a defect's level", "host": "β-Ga₂O₃", "formula": "Ga2O3", "space_group": "C2/m", "defect": "Fe on a site of Ga next to an interstitial H", "symbol": "Fe_Ga–H_i", "level": "(+1/0)", "lies_on": "site 2 of Ga's 2 kinds (6 O at a mean 2.00 Å in the crystal)", "series": ["Capture at the levels of Fe_Ga–H_i in β-Ga₂O₃", "Capture at the (+1/0) level of Fe_Ga in β-Ga₂O₃, alone and with a neighbouring defect", "Capture at the (+1/0) level of H_i in β-Ga₂O₃, alone and with a neighbouring defect"], "method": "Every value is calculated by DFT, and not measured, in our plane-wave PAW DFT code. Each is under its method's name: the screened hybrid HSE06; DD-r²SCAN, which is r²SCAN with a share of 1/ε∞ = 0.265 of unscreened exact exchange; the middle-range hybrid HISS; or plain r²SCAN, whose gap is too narrow. The cell has 170 sites, on r²SCAN's lattice, with one mean-value k-point and smooth cutoffs centred on 510 eV (HSE06 and HISS) and 540 eV (DD-r²SCAN and r²SCAN). Each charge's start came from a search of many sites, shapes and spins in r²SCAN and HSE06, on an earlier build. HSE06 relaxed those starts. To find two states that a downhill path joins, one charge's structure is then given the other charge and relaxed. Each method relaxed both states at those spins, and followed each along the line through the minima, with closed shells kept unpolarised. Lower electronic states were searched for at both minima's structures, and not at the other points. The points take a looser SCF tolerance than the default, which moved a test's energy by under 0.2 meV. Where the carrier leaves its orbital on the defect, the difference of the two curves is extended as a straight line. Levels have Kumagai and Oba's correction (Phys. Rev. B 89, 195205), and count from that method's own band edges. The ions beyond the cell are added, as a second vibration that a point charge displaces, to the relaxation energies, Huang–Rhys factors, light, barriers and cross-sections. Cross-sections follow Alkauskas, Yan and Van de Walle (Phys. Rev. B 90, 075202), on each method's anharmonic curves. All take HSE06's electron–phonon coupling with the bands within 26 meV of the edge, uncorrected for the cell's charge, and a point charge's Sommerfeld factor at HSE06's harmonic mean mass. That analysis is by our own code. There is no spin–orbit coupling, dispersion term, vibrational entropy or narrowing of the gap by vibrations.", "lab_check": {"result": "This kind missed most of the marks that were set before it was compared with measurements. Only its levels passed. The figures are HSE06's, mostly for Si, Ge and GaN, and no gate oxide or silicon nitride was checked.", "levels": "Passed in HSE06 and DD-r²SCAN, and missed in the other two. 55 of 57 were found, and missed by 0.13 eV on average (10% of the gap), and by up to 0.67. DD-r²SCAN's missed by 0.13, HISS's by 0.18 and r²SCAN's by 0.28. Differences within a host missed by 0.14 eV, which is 90% of their mean size, though those over 0.2 eV had the right sign in 93% of pairs. The only three in oxides (Ga₂O₃ and ZnO) were all about 0.4 eV too shallow (34 to 71% of their depth). HSE06's gaps of GaN and AlN are 8% too narrow, and the other hybrids' 5 to 16% too wide. Oxides' gaps may be further off.", "relaxation_energies": "Missed. 20 were too large by 0.17 eV on average (53% of the measured mean), as an offset and not a factor, and the other hybrids' were larger still. In GaN about 0.07 eV of that comes from how the measured ones are defined. Changes within a host were good to 28%, and those over 0.1 eV had the right sign in 96% of pairs. Ten phonon energies were 37% too low, largely as they leave out the ions beyond the cell.", "light": "Missed. All 16 energies were too low, by 0.45 eV on average (17%; DD-r²SCAN's missed by 12% and HISS's by 11%) and by up to 1.3 in ZnO, though changes over 0.2 eV within a host all had the right sign. Ten widths in GaN were within 11% on average, but their order was unreliable.", "cross_sections": "Missed badly. 30 of 44 got a value. The 16 that release under three times their relaxation energy were off by a median factor of 10, and by up to 10⁵. The other 14 were off by a median factor of about 6,000, and by up to 10¹⁰ or more, nearly all too low, as were all 7 at attractive centres.", "barriers": "Missed. The cross-sections' own had a value for only 11, which missed by 0.02 eV on average, or as much as their size. Of the 16 classical barriers on the curves, 8 were under 0.1 eV, and the rest were 0.12 to 2.3 eV. So a high barrier or a small cross-section here doesn't show that the real capture is slow."}, "known_error": "A random sample, of 69 levels of 25 defects, was repeated in HSE06 in a cell about twice as large, at one k-point. In gaps over 2 eV the levels moved by 0.3% of the gap on average, the relaxation energies by 1.5% of their mean and the barriers by 5% of theirs. In narrower gaps those were 1.3%, 7% and 27%, the last mostly in a few cases. Cross-sections typically moved under twofold, but at worst by over 10⁵ (in Ge). By the later, fuller set of those repeats, about one in nine distances between the minima, and one in seven Huang–Rhys factors, moved by 10% or more. Searching 26 crossings in all coordinates changed their barriers by about 20% of their mean, and lowered 5 by over 0.1 eV. In a small cell, VASP's HSE06 repeated 172 sums of the two relaxation energies to 0.3% of their mean in the wider gaps, and to 0.5% in the narrower. In one more it ended in another electronic state, and was 55% higher. A barrier that rests on an extended curve is rough. Searching 61 defects again, with three times the random moves, found a lower state at 7 of their 183 stable charges (4%).", "definitions": "Q is the mass-weighted distance along the straight line from the higher charge's minimum (x = 0) to the lower's (x = 1). A charge's relaxation energy is its energy at the other's structure above its own minimum. Its phonon energy is from the cell's curvature along Q about that minimum, and its Huang–Rhys factor counts the phonons in its relaxation. A barrier on the curves is the least classical energy at which the two states meet, with the carrier at its band's edge. Tunnelling or a crossing off the line can make a real activation energy far lower, and a repulsive centre's field adds to it. Marcus's is (released − λ)²/4λ, for the mean relaxation energy λ, where the two are within twofold. A capture is inverted if it releases more than the final charge's relaxation energy. Light's energies are vertical ones, between the level and that band's edge. They're given where they lie in the gap and both charges keep the carrier on the defect, and don't show that it glows. A width is at half height, for a Gaussian. It takes one vibration along the line for all those in the cell, and so is narrower than they would give wherever soft and stiff ones both take part. A cross-section is for direct capture by many phonons alone, into one final structure, and is the coefficient over √(3kT/m), with the density-of-states mass. It leaves out capture through excited or hydrogen-like states, other vibrations, Auger capture and light, so a real one can be far larger. The carrier is taken to be in its band, though many oxides trap holes by themselves. A host's atom between the sites, with an empty site beside it, has sometimes just swung aside by about 1 Å, with its bonds whole. A small v is a vacancy.", "notes_with_values_in_HSE06_unless_they_name_another_method": ["In this host HSE06 traps a hole with no defect, about 0.24 eV from its band's edge. So a defect binds one only by as much as its level is deeper than that.", "Some of these results are doubtful; see the notes after them."], "band_gap_eV": {"HSE06": 4.21, "DD-r²SCAN": 5.54, "HISS": 5.39, "r²SCAN": 3.02}, "level_above_valence_band_eV": {"HSE06": 3.05, "DD-r²SCAN": 3.86, "HISS": 3.37, "r²SCAN": 2.51}, "distance_between_the_minima_u½Å": {"HSE06": 1.84, "DD-r²SCAN": 1.86, "HISS": 1.88, "r²SCAN": 1.78}, "longest_move_of_an_atom_Å": {"HSE06": 0.45, "DD-r²SCAN": 0.44, "HISS": 0.45, "r²SCAN": 0.43}, "part_of_each_relaxation_energy_from_ions_beyond_the_cell_eV": 0.3, "states": [{"charge": 1, "net_spin_μB": 5, "structure_in_HSE06": "One Fe lies on a 6-fold site of Ga, with 6 O at 1.93 to 2.19 Å. One H lies between the sites, with 1 O at 0.97 Å. Those two atoms are 2.71 Å apart.", "relaxation_energy_eV": {"HSE06": 1.0, "DD-r²SCAN": 1.08, "HISS": 1.11, "r²SCAN": 0.88}, "phonon_energy_meV": {"HSE06": 44, "DD-r²SCAN": 46, "HISS": 47, "r²SCAN": 42}, "Huang_Rhys_factor": {"HSE06": 20.0, "DD-r²SCAN": 21.0, "HISS": 21.0, "r²SCAN": 18.0}}, {"charge": 0, "net_spin_μB": 4, "structure_in_HSE06": "One Fe lies on a 6-fold site of Ga, with 6 O at 1.99 to 2.30 Å. One H lies between the sites, with 1 O at 0.98 Å. Those two atoms are 3.01 Å apart.", "relaxation_is_a_rough_one_from_an_extended_curve_in": "r²SCAN", "relaxation_energy_eV": {"HSE06": 0.98, "DD-r²SCAN": 1.04, "HISS": 1.08, "r²SCAN": 0.78}, "phonon_energy_meV": {"HSE06": 41, "DD-r²SCAN": 42, "HISS": 43, "r²SCAN": 38}, "Huang_Rhys_factor": {"HSE06": 20.0, "DD-r²SCAN": 21.0, "HISS": 22.0, "r²SCAN": 16.0}}], "electron_capture": {"reaction": "Fe_Ga–H_i(+1) + e⁻ → Fe_Ga–H_i(0)", "centre": "attractive", "energy_released_eV": {"HSE06": 1.15, "DD-r²SCAN": 1.68, "HISS": 2.02, "r²SCAN": 0.51}, "barrier_rests_on_an_extended_curve_in": "r²SCAN", "barrier_on_the_curves_eV": {"HSE06": 0.01, "r²SCAN": 0.02}, "Marcus's_barrier_eV": {"HSE06": 0.01, "DD-r²SCAN": 0.09, "HISS": 0.2, "r²SCAN": 0.03}, "emitted_light_eV": {"HSE06": 0.17, "DD-r²SCAN": 0.64, "HISS": 0.94}, "its_width_at_0_K_eV": {"HISS": 0.56}, "absorbed_light_that_frees_the_carrier_eV": {"HSE06": 2.16, "DD-r²SCAN": 2.76, "HISS": 3.13, "r²SCAN": 1.4}, "doubts_on_the_cross_section": "The coupling along the line is very weak, as it is where symmetry forbids it, so other vibrations, or a band just past the edge, may carry the capture. An attractive centre often captures much faster through its hydrogen-like states.", "direct_multiphonon_cross_section_at_300_K_cm²": {"HSE06": 1.4e-16, "DD-r²SCAN": 1.5e-17, "HISS": 1.1e-18, "r²SCAN": 7.1e-17}, "its_range_among_the_hybrids_in_decades": 2.1, "in_HSE06": {"coupling_eV_per_u½Å": 0.0023, "coupling_taken_at": "Fe_Ga–H_i(0)", "Sommerfeld_factor_at_300_K": 7.7, "coefficient_at_300_K_cm³_per_s": 3.2e-09, "cross_section_cm²": {"150 K": 2.9e-16, "450 K": 9.1e-17}, "its_activation_energy_near_300_K_eV": -0.03}}, "hole_capture": {"reaction": "Fe_Ga–H_i(0) + h⁺ → Fe_Ga–H_i(+1)", "centre": "neutral", "energy_released_eV": {"HSE06": 3.05, "DD-r²SCAN": 3.86, "HISS": 3.37, "r²SCAN": 2.51}, "Marcus's_barrier_eV": {"HSE06": 1.07, "DD-r²SCAN": 1.84, "HISS": 1.18, "r²SCAN": 0.85}, "emitted_light_eV": {"HSE06": 2.05, "DD-r²SCAN": 2.78, "HISS": 2.26, "r²SCAN": 1.63}, "its_width_at_0_K_eV": {"HSE06": 0.53, "DD-r²SCAN": 0.56, "HISS": 0.56, "r²SCAN": 0.5}, "absorbed_light_that_frees_the_carrier_eV": {"HSE06": 4.04, "DD-r²SCAN": 4.9, "HISS": 4.45}, "doubts_on_the_cross_section": "In HSE06 the capture releases over three times its relaxation energy, where one vibration gives far too little, and other routes usually take over.", "direct_multiphonon_cross_section_at_300_K_cm²": {"HSE06": "under 1e-24", "DD-r²SCAN": "under 1e-24", "HISS": "under 1e-24", "r²SCAN": 7.9e-23}, "in_HSE06": {"coupling_eV_per_u½Å": 0.0061, "coupling_taken_at": "Fe_Ga–H_i(+1)", "Sommerfeld_factor_at_300_K": 1.0}}, "agreement_between_methods": {"the_level_lies": {"in the gap's upper half": "HSE06, DD-r²SCAN, HISS and r²SCAN"}, "the_lower_barrier_on_the_curves_is": {"the electron's": "HSE06, DD-r²SCAN, HISS and r²SCAN"}, "the_electron's_capture_is": {"inverted": "HSE06, DD-r²SCAN and HISS", "not inverted": "r²SCAN"}, "the_hole's_capture_is": {"inverted": "HSE06, DD-r²SCAN, HISS and r²SCAN"}, "range_of_λ_among_the_hybrids_as_percent_of_its_mean": 10}, "atoms_in_HSE06": {"orbital_that_takes_the_carrier": "By Löwdin's projections at x = 0.5 and one k-point, which can make like atoms differ, it has 94% on Fe1 (mostly d), and 0% on the half of the atoms that is furthest from the defect.", "bonds_and_near_distances_that_change_most_Å_from_+1_to_0": ["O4–Fe1 2.006 → 2.164", "O3–Fe1 1.936 → 2.056", "O1–Fe1 2.190 → 2.301", "O6–Fe1 2.101 → 2.193", "Ga3–O4 2.106 → 2.025", "O1–Ga2 2.138 → 2.066"], "columns": "atom | place at x = 0, in Å from the defect's middle | move to x = 1, in Å | moments at x = 0 and 1, in μB | Bader charges likewise", "nearest_atoms": ["Fe1 | -0.69 0.88 0.76 | 0.03 -0.06 -0.05 | 4.24 3.63 | 1.98 1.48", "H1 | 0.69 -0.88 -0.76 | 0.02 -0.42 -0.15 | 0.00 0.00 | 0.60 0.61", "O1 | -0.26 -0.77 -0.60 | 0.08 -0.18 -0.05 | 0.06 0.03 | -1.29 -1.32", "O2 | -2.57 0.78 0.33 | -0.04 0.00 -0.02 | 0.13 0.07 | -1.32 -1.35", "O7 | 2.08 -2.20 -1.65 | -0.01 0.01 0.02 | 0.00 0.00 | -1.35 -1.35", "Ga1 | -0.88 -0.73 -2.43 | 0.00 0.00 0.03 | 0.00 0.00 | 1.98 1.98", "Ga2 | -0.69 -2.33 0.80 | -0.01 0.00 0.00 | 0.01 0.00 | 2.05 2.05", "Ga3 | -0.66 3.88 0.70 | 0.01 -0.03 -0.01 | 0.01 0.00 | 2.05 2.05"]}, "curves_in_HSE06": {"columns": "x | Q in u½Å | the cell's energy in eV above its own minimum, of Fe_Ga–H_i(+1) | of Fe_Ga–H_i(0). Brackets mark a point that the curve leaves out, as one charge's electrons are changing their state there or before it, and a dash one that wasn't obtained.", "points": ["-1.58 | -2.91 | 2.620 | –", "-1.20 | -2.21 | 1.423 | –", "-0.82 | -1.52 | 0.627 | (2.142)", "-0.43 | -0.79 | 0.160 | 1.431", "0.00 | 0.00 | 0.000 | 0.684", "0.25 | 0.46 | 0.048 | 0.382", "0.50 | 0.92 | 0.185 | 0.170", "0.75 | 1.38 | 0.406 | 0.043", "1.00 | 1.84 | 0.705 | 0.000", "1.45 | 2.67 | 1.451 | 0.146", "1.91 | 3.52 | 2.490 | 0.612", "2.37 | 4.35 | 3.809 | 1.410", "2.83 | 5.21 | 5.486 | 2.607"]}, "host_crystal": {"primitive_cell_Å": ["0.0000 3.0398 0.0000", "-1.3888 0.0000 5.6410", "6.1283 -1.5199 0.0022"], "supercell_matrix": [[-2, -2, -1], [-4, 1, 0], [1, -1, -2]], "nearest_image_Å": 12.6, "means_over_directions_in_r²SCAN": {"optical_permittivity": 3.78, "static_permittivity": 11.0, "mean_longitudinal_optical_phonon_meV": 80}, "masses_of_one_band_and_valley_in_HSE06": {"electron": {"density_of_states": 0.27, "harmonic_mean": 0.27}, "hole": {"density_of_states": 3.7, "harmonic_mean": 3.6}}}, "notes_on_the_results": {"notes_with_values_in_HSE06_unless_they_name_another_method": ["This Fe_Ga–H_i(+1) lies 0.03 eV above the lowest that was found at that charge. The level between the two charges' lowest states is at 3.08 eV from the valence band's edge."]}, "run_times": ["HSE06 relaxation and search for lower electronic states in our DFT code, 3 runs (171 atoms): 39 to 46 s each on one H100.", "HSE06 in our DFT code: both charges' relaxations, the points of both curves, and the searches for lower electronic states (171 atoms): 320 s on one H100.", "HSE06 relaxation of the perfect supercell, and band edges in the primitive cell, in our DFT code (170 atoms): 19 s on one H200.", "HSE06 electron–phonon couplings with the band edges in our DFT code (171 atoms): 289 s on one H100.", "DD-r²SCAN in our DFT code: both charges' relaxations, the points of both curves, and the searches for lower electronic states (171 atoms): 405 s on one H100.", "DD-r²SCAN relaxation of the perfect supercell, and band edges in the primitive cell, in our DFT code (170 atoms): 17 s on one H200.", "HISS in our DFT code: both charges' relaxations, the points of both curves, and the searches for lower electronic states (171 atoms): 397 s on one H100.", "HISS relaxation of the perfect supercell, and band edges in the primitive cell, in our DFT code (170 atoms): 51 s on one H200.", "r²SCAN in our DFT code: both charges' relaxations, the points of both curves, and the searches for lower electronic states (171 atoms): 1,865 s on 32 vCPUs (AMD EPYC 9755).", "r²SCAN relaxation of the perfect supercell, and band edges in the primitive cell, in our DFT code (170 atoms): 20 s on 32 vCPUs (AMD EPYC)."]}